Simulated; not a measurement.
{"formula": "Bi2MnSbO8", "space_group": "Cmmm", "property": "altermagnetism and spin splitting", "method": {"name": "r²SCAN+U (U = 1.7 eV on Mn)", "program": "dft", "known_error": "Its classing of a given order agreed with a second analysis for all 137 antiferromagnets in our tests, so it is as sure as the calculated order and structure."}, "notes": ["These values belong to the calculated collinear order, which may well not be the real one, and another order would have others.", "In the calculated order, spins are opposed in all of the Mn–Mn pairs at 4.84 Å and in none at 6.72 Å. The real crystal's pattern can be another.", "The values leave out spin–orbit coupling.", "The remaining notes are on the crystal's structure and ground state.", "r²SCAN+U can choose the wrong magnetic order, or give one to a crystal that really has none."], "caution": "The crystal's structure or ground state is in some doubt; see the notes after the results.", "values": {"is_altermagnet": false, "largest_spin_moment_within_a_sphere_μB": 3.56}, "structure": {"cell": {"a": 6.778, "b": 6.911, "c": 6.72}, "sites": [["Bi", "4k", 0, 0, 0.2461], ["Mn", "2b", 0.5, 0, 0], ["Sb", "2c", 0.5, 0, 0.5], ["O", "4g", 0.2146, 0, 0], ["O", "4h", 0.2066, 0, 0.5], ["O", "8n", 0, 0.3182, 0.266]], "relaxed_in": "r²SCAN+U (U = 1.7 eV on Mn)", "starting_structure": "a calculated one from the Alexandria database"}, "ground_state": {"method": "r²SCAN+U", "program": "dft", "energy_above_hull_meV_per_atom": 156, "magnetic_order": "antiferromagnetic", "kind_of_order_is_decided_in_this_method": false}, "notes_on_the_results": {"notes": ["It isn't an altermagnet, since a translation takes one spin's atoms to the other's, which makes the two spins' bands the same at every k-point. None of the orders that were searched is one.", "The remaining notes are on the crystal's structure and ground state.", "The crystal comes out as a metal with its U, which suits insulators: a U favours moments, and an order of charges or orbitals that would open a gap can be missed."]}}